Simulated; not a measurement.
{"film": "amorphous In–Ga–Zn oxide (In:Ga:Zn = 1:3:2)", "defect": "a proton", "series": "Protons in whole cells of amorphous In–Ga–Zn oxides, from film to film", "method": "Plane-wave PAW DFT in our DFT code, at the one k-point (¼, ¼, ¼) and at the film's own fixed lattice. r²SCAN found the structures, with the middle of a smooth cutoff at 330 eV in the searches and then at 540 eV. HSE06, DD-PBE0 and HISS are single points at those structures, at 510 eV. DD-PBE0 has 1/ε∞ = 0.294 of exact exchange, by the film's calculated ε∞, and HISS is a double range-separated hybrid. An even number of electrons was relaxed without spin, and then tested for a lower magnetic state in r²SCAN, but not in the hybrids. \"HSE06, relaxed\" has each structure converged again in HSE06. The search alone was at the k-point (½, ½, ½). A site is named by the metals about its O in the perfect film. The proton was relaxed from three starts on every O, and from more on the lower ones, with no anneal of the film. The hydride was relaxed in holes throughout the cell, and again about the lowest. A minimum or a hop wasn't kept if its atoms that move over 0.5 Å are 20 or more, and form a chain across the cell, and so join their own images. A glass can relax for good when it's disturbed. So at low or limiting minima the defect was undone and the film relaxed, and any gain of over 0.05 eV was added back there, and at each minimum that is nearer to that film than to the first. That test can miss a gain, so a low site may still owe some of its depth to one. It can also find a gain that a form hadn't taken, which puts that form too high. At −1, H was also searched throughout the cell as a hydroxyl beside two electrons that metals trap, mostly by drawing two metals together as the O between them made way. That search was at (¼, ¼, ¼), and passed over any form whose undoing left the glass itself lower. Each such form has its own correction for images. It had no hops, so how fast it arises is unknown. Hops between those minima were then tried in rounds, the likeliest to carry the flow first, by nudged elastic bands or from guessed saddles, and each saddle was converged and relaxed down both sides. It gets the lesser of their gains, and lies no lower than either. A converged elastic band also joins its own ends, at its top, and a low one that failed to was run longer, with twice the images. A band can step over a narrow saddle or a gain, or pass through a minimum or a hop that spans the cell, and so may join its ends too low. The search paired only minima whose O lie within 3.5 Å in the perfect film, and tried at most two hops between two O. But the film can shift two O together, so a last stage also allowed pairs whose O lie further apart, and any hop that was guessed to be low. It tried those that were likely to lower the way across, in up to six rounds. The long-range barrier is the top of the lowest way that was found from a site to its own periodic image, over the cell's lowest site, without the zero-point energy. The diffusivity D is that of one defect in equilibrium on the whole periodic network, as the mean of three axes. The search aims at the lowest way in any direction, so D is often that of one channel, which repeats from cell to cell. Rates are from harmonic transition-state theory with quantum modes and no thermal expansion, times Skodje and Truhlar's tunnelling factor for a parabolic barrier. A prefactor is one saddle's rate divided by exp(−barrier/kT), so it includes the zero-point energy, which the barrier leaves out. Every method's rate has r²SCAN's prefactor, in which any other mode within 15 cm⁻¹ of zero counts as 15. The modes are the whole cell's, at the search's settings. A site's share of the time includes its vibrations' free energy, and a rate from the lowest site counts only for that site's share. Only the sites and saddles that matter most were converged at 540 eV, and have their own hybrids and modes. The rest keep the search's energies, moved as those moved on average, though a hybrid can reorder them by a few tenths of an eV. A linear fit of ours, of the hybrids' energies to interatomic distances, then picked any further minima of charge +1 that a hybrid might put under the lowest, and up to three of those were converged too. One was passed over if it lay in another relaxed film, or if its own or a neighbour's undoing showed a gain in r²SCAN, or by that fit one of over half its depth in a hybrid. No value is the fit's. It also picked saddles to converge, where their assumed heights made a hybrid's way across seem too low or too high. A step's free energy is never taken as lower than that of either end. Where unconverged minima more than halved D in that way, the weightiest were converged too. A missed hop would make D too low, and a missed deeper site too high. A real film also has rarer and deeper sites than one cell, and other defects that trap, so fewer defects should move more slowly there. A formation energy has the Fermi level at the same method's conduction edge, with the atoms at rest, counts O from ½O₂ and H from ½H₂, and has Kumagai and Oba's correction for a charge's images, as the mean over the cell's converged structures at that charge. The level is the Fermi level at which the lowest forms that were found at the two charges tie, wherever they lie in the cell. It's counted from that edge, so one in the gap is negative. D at the edge is for the Fermi level at the conduction edge, if the proton freely becomes the cell's lowest hydride or, where that was searched, its lowest hydroxyl beside two trapped electrons, which are assumed not to move. It counts H's own three modes in each. A hydride can in fact hop, which may raise it by several decades where the (+1/−1) level is in the gap, while a lower form at −1 would lower it. In, Ga and Zn count as bonded to O within 2.65, 2.35 and 2.5 Å, and to H within 2.45, 2.2 and 2.25. A bond to O is broken or made if it passes that by 0.15 Å on both sides.", "film's_making": "The film is modelled by 8 cubic, periodic and stoichiometric cells of 168 atoms, with no surface and no hydrogen of their own. A learned potential cooled each from a melt, at 10 K/ps from 1,900 to 700 K, at no pressure. r²SCAN relaxed the cells to zero pressure, though a cube keeps a shear stress of about 1 GPa, and aged them: it put a vacancy (neutral, and +2) or a proton at each O, or a hydride beside each metal atom, relaxed, undid that and relaxed again, and kept any form that was over 0.04 eV lower with no O–O or metal–metal bond. A wider search can still find lower ones. A sputtered or ALD film isn't made so, and its structure may differ.", "known_errors": "In six cells of different compositions, r²SCAN's search went on with more starts at every O and about 70% more hops, but within its limits on which minima it pairs. That moved the barrier by at most 0.04 eV (3%), and D at 300 °C by at most 0.4 of a decade. An anneal by a learned potential, of 32 ps at up to 900 K, then led to a deeper site in two, by 0.12 and 0.18 eV (9 and 15% of the barrier, and about a decade in D), or in all six, by up to 0.5, if changes that span the cell count. In 14 cells the lowest site and the two weightiest saddles were converged again in a cell eight times as large, in r²SCAN at the lower cutoff and with no new search. The heights of 27 saddles moved by 0.12 eV (root mean square; 9% of the mean barrier), and by up to 0.3, while 1 didn't converge. None of those cells was of lowered density. Some of a site's depth in a hybrid may be a gain of the film's that r²SCAN lacks. The remaining tests were of single hops in such films. At the full cutoff and with opposite finite differences, 12 hops' r²SCAN prefactors moved by 0.08 of a decade (root mean square; 20%), but the harmonic approximation itself wasn't tested. At the same structures, 31 r²SCAN barriers differed in VASP by 0.05 eV (root mean square; 6%). Against the RPA at the same structures, 36 barriers of defects with H were on average 12% lower in r²SCAN, and 7 to 8% in HSE06 and DD-PBE0, while HISS's scattered by 12%. For 24 of bare vacancies, the root mean square difference was 5% in HSE06 and DD-PBE0, 10% in r²SCAN and 14% in HISS.", "lab_check": "For H⁺ in crystalline In₂O₃, HSE06's diffusivity at 450 °C was 6 times the measured one, within our bar of 30 times, but its activation energy was 44% (0.21 eV) too high, which misses our bar of 25%. In amorphous InGaZnO₄, HSE06's diffusivity (a geometric mean of eight cells) was off from four measured ones by a factor of 12 (from the logarithms' root mean square), within the bar of 30, being about 12 times too low at 100 °C and 19 times too high at 400. Its activation energy was 54% (0.44 eV) over the slope through those four, which misses the bar of 25%, and the other methods' were 46 to 68% over. The search was widened after the first comparison, in which HSE06 had a factor of 14 and 61%. The four are from one study, by way of a later paper's figure, of films rich in H whose ratio we took to be 1:1:1, and don't lie on one line: deuterium's slope up to 200 °C is 0.89 eV, and H's from 300 °C is 1.29. In crystalline ZnO, where we set no bar as measured slopes disagree, HSE06's diffusivity at 300 °C was about 85 times two measured ones, which traps may lower. Models of films' anneals and transistors' drift that were built on like calculations have missed their tests against measurements.", "cell": {"name": "cell 1", "atoms": "In12 Ga36 Zn24 O96", "side_Å": 12.82, "film's_density_g/cm³": 5.48, "defects_per_cm³": "5e+20"}, "search": "433 relaxations and 410 tried hops (16 of them in the last stage) gave 284 minima and 327 saddles that were kept. Of those, 5 sites and 15 tops were converged at 540 eV and kept, which in r²SCAN at 300 °C have 100% of the defect's time and 67% of the resistance. The main ones are given.", "lowest_sites": [{"site": "O 166 (In2Ga)", "hydrogen": [{"nearest_O_Å": 0.971, "next_O_Å": 2.0, "between_those_O_Å": 2.94, "nearest_O's_metals": "In at 2.12 Å (6 O), In at 2.47 Å (6 O), In at 2.52 Å (6 O)", "Bader_charge_e": 0.59}], "film's_change": {"furthest_move": "Ga by 1.68 Å", "move_over_0.5_Å": "2 Ga and 1 O", "bonds_broken": "2 Ga–O", "bonds_made": "1 In–O and 1 Ga–O"}, "over_the_lowest_eV": {"r²SCAN": 0.0, "HSE06": 0.0, "DD-PBE0": 0.0, "HISS": 0.0, "HSE06, relaxed": 0.0}, "share_of_the_defect's_time_in_r²SCAN": {"100 °C": "98%", "400 °C": "93%"}, "notes": ["This site came from another search of the cell, and was added once this one had ended. No hop from it or form at −1 about it was tried here, so the long-range barrier and D hold only once it's in equilibrium with the other sites."]}, {"site": "O 150 (In2Zn)", "hydrogen": [{"nearest_O_Å": 0.985, "next_O_Å": 1.89, "between_those_O_Å": 2.86, "nearest_O's_metals": "Zn at 1.97 Å (4 O), In at 2.11 Å (6 O)", "Bader_charge_e": 0.62}], "film's_change": {"furthest_move": "O by 0.49 Å"}, "over_the_lowest_eV": {"r²SCAN": 0.1, "HSE06": 0.07, "DD-PBE0": 0.06, "HISS": 0.03, "HSE06, relaxed": 0.08}, "share_of_the_defect's_time_in_r²SCAN": {"100 °C": "1%", "400 °C": "6%"}}], "lowest_way_across_in_r²SCAN": {"steps": 20, "sites": "O 72 (Ga3), O 88 (Ga2Zn), O 159 (InGaZn), O 73 (Ga2Zn), O 112 (Ga2Zn), O 74 (GaZn2), O 123 (InZn3), O 166 (In2Ga), O 109 (Ga2Zn), O 154 (InGaZn), O 124 (InGaZn), O 72 (Ga3)"}, "limiting_steps": [{"step": "the proton moves to another O", "top": "a saddle", "sites": ["In2Ga", "InZn3"], "H_moves_Å": 1.75, "film's_change": {"furthest_move": "Zn by 0.98 Å", "move_over_0.5_Å": "2 Zn, 2 O and 1 In", "bonds_broken": "1 In–O and 2 Zn–O", "bonds_made": "1 Zn–O"}, "hydrogen": [{"nearest_O_Å": 1.234, "next_O_Å": 1.24, "between_those_O_Å": 2.42, "nearest_O's_metals": "Zn at 1.96 Å (5 O), Zn at 2.02 Å (4 O), In at 2.13 Å (6 O)", "Bader_charge_e": 0.61}], "atoms_within_3.5_Å_of_the_moving_H_xyz": "H 0.00 0.00 0.00; O 1.10 -0.45 0.34; O -0.82 0.53 -0.75; In 1.16 -0.38 -1.79; O -0.11 -2.11 -1.36; O -0.42 1.47 2.06; Zn 0.81 -2.45 0.24; Zn 1.84 0.79 1.67; Ga -2.32 -0.15 -1.66; In -1.99 2.06 0.54; O 1.58 3.07 -0.41", "imaginary_wavenumber_cm⁻¹": 1049, "over_the_lowest_site_eV": {"r²SCAN": 1.52, "HSE06": 1.53, "DD-PBE0": 1.56, "HISS": 1.63, "HSE06, relaxed": 1.54}, "prefactor_from_r²SCAN's_lowest_site_THz": {"100 °C": 460.0, "200 °C": 170.0, "300 °C": 97.0, "400 °C": 66.0}, "share_of_the_network's_resistance_in_r²SCAN": {"100 °C": "30%", "400 °C": "13%"}}, {"step": "the proton moves to another O, with its O–H bond whole at the top", "top": "a saddle", "sites": ["GaZn2", "InZn3"], "H_moves_Å": 2.42, "film's_change": {"furthest_move": "Zn by 1.14 Å", "move_over_0.5_Å": "2 Zn and 1 O", "bonds_broken": "3 Zn–O", "bonds_made": "2 Zn–O"}, "hydrogen": [{"nearest_O_Å": 0.972, "next_O_Å": 2.38, "between_those_O_Å": 2.79, "nearest_O's_metals": "Zn at 2.09 Å (4 O), In at 2.19 Å (5 O), Zn at 2.28 Å (4 O), Zn at 2.42 Å (5 O)", "Bader_charge_e": 0.55}], "atoms_within_3.5_Å_of_the_moving_H_xyz": "H 0.00 0.00 0.00; O 0.75 -0.26 -0.56; Zn 1.05 1.49 1.09; Zn -0.04 -2.19 -0.75; O 0.82 -0.17 2.23; In -0.09 0.31 -2.51; O -1.24 1.90 1.23; O -1.83 1.17 -1.75; Ga -0.48 -1.48 2.35; O -1.12 -1.57 -2.12; Zn 3.01 -0.05 -0.38; O -0.85 -2.79 0.98; O 2.61 1.82 -0.16", "imaginary_wavenumber_cm⁻¹": 142, "over_the_lowest_site_eV": {"r²SCAN": 1.39, "HSE06": 1.38, "DD-PBE0": 1.38, "HISS": 1.4, "HSE06, relaxed": 1.39}, "prefactor_from_r²SCAN's_lowest_site_THz": {"100 °C": 9.2, "200 °C": 9.7, "300 °C": 9.9, "400 °C": 10.0}, "share_of_the_network's_resistance_in_r²SCAN": {"100 °C": "22%", "400 °C": "9%"}}, {"step": "the proton moves to another O", "top": "a saddle", "sites": ["Ga2Zn", "InZn2"], "H_moves_Å": 2.62, "film's_change": {"furthest_move": "Zn by 0.84 Å", "move_over_0.5_Å": "1 Zn", "bonds_broken": "1 Zn–O", "bonds_made": "1 Zn–O"}, "hydrogen": [{"nearest_O_Å": 1.194, "next_O_Å": 1.29, "between_those_O_Å": 2.48, "nearest_O's_metals": "Zn at 1.94 Å (4 O), In at 2.10 Å (4 O), Zn at 2.14 Å (4 O)", "Bader_charge_e": 0.61}], "atoms_within_3.5_Å_of_the_moving_H_xyz": "H 0.00 0.00 0.00; O 0.96 -0.43 -0.57; O -0.97 0.35 0.77; Zn 1.29 1.42 -1.06; Ga -1.75 -1.34 0.69; In 1.48 -1.80 0.95; O -0.36 -2.70 0.53; O -0.17 2.35 -1.82; Ga -1.51 1.77 2.06; Zn 1.38 -1.51 -2.36; O -2.82 -1.37 -0.80; O 2.85 1.96 -0.19; O 1.51 -1.21 2.88", "imaginary_wavenumber_cm⁻¹": 971, "over_the_lowest_site_eV": {"r²SCAN": 1.43, "HSE06": 1.42, "DD-PBE0": 1.42, "HISS": 1.47, "HSE06, relaxed": 1.43}, "prefactor_from_r²SCAN's_lowest_site_THz": {"100 °C": 53.0, "200 °C": 22.0, "300 °C": 12.0, "400 °C": 8.6}, "share_of_the_network's_resistance_in_r²SCAN": {"100 °C": "9%", "400 °C": "9%"}}, {"step": "the proton moves to another O", "top": "a saddle", "sites": ["InGaZn", "Ga3"], "H_moves_Å": 2.35, "film's_change": {"furthest_move": "In by 0.75 Å", "move_over_0.5_Å": "1 In and 1 O", "bonds_broken": "1 In–O and 1 Ga–O", "bonds_made": "1 In–O and 1 Ga–O"}, "hydrogen": [{"nearest_O_Å": 1.169, "next_O_Å": 1.28, "between_those_O_Å": 2.4, "nearest_O's_metals": "Ga at 1.83 Å (4 O), Ga at 1.93 Å (4 O)", "Bader_charge_e": 0.62}], "atoms_within_3.5_Å_of_the_moving_H_xyz": "H 0.00 0.00 0.00; O 0.02 0.76 -0.89; O 0.47 -0.61 1.03; Ga 2.04 0.09 0.42; Ga 0.35 2.47 -0.08; Ga -0.65 0.24 -2.52; Zn 0.10 -2.45 1.24; O 1.86 1.89 0.77; O -2.77 0.63 0.18; O 2.53 -0.76 -1.18; Ga -2.39 -0.24 1.82; O -1.12 2.79 0.93; O -1.84 -2.00 1.84; O -0.33 -1.56 -2.98; O 0.29 -3.45 -0.43; O -2.62 -2.18 -0.76", "imaginary_wavenumber_cm⁻¹": 744, "over_the_lowest_site_eV": {"r²SCAN": 1.49, "HSE06": 1.49, "DD-PBE0": 1.51, "HISS": 1.56, "HSE06, relaxed": 1.5}, "prefactor_from_r²SCAN's_lowest_site_THz": {"100 °C": 180.0, "200 °C": 85.0, "300 °C": 53.0, "400 °C": 38.0}, "share_of_the_network's_resistance_in_r²SCAN": {"100 °C": "1%", "400 °C": "4%"}, "sets_the_barrier_in": ["r²SCAN"]}, {"step": "the proton moves to another O, with its O–H bond whole at the top", "top": "a saddle", "sites": ["InGaZn", "InGaZn"], "H_moves_Å": 2.0, "film's_change": {"furthest_move": "In by 0.83 Å", "move_over_0.5_Å": "1 In and 1 Zn", "bonds_broken": "2 In–O", "bonds_made": "1 In–O and 1 Zn–O"}, "hydrogen": [{"nearest_O_Å": 0.989, "next_O_Å": 1.93, "between_those_O_Å": 2.72, "nearest_O's_metals": "Ga at 1.90 Å (4 O), Zn at 2.13 Å (5 O), In at 2.23 Å (5 O)", "Bader_charge_e": 0.61}], "atoms_within_3.5_Å_of_the_moving_H_xyz": "H 0.00 0.00 0.00; O -0.78 0.10 0.60; O 1.39 -1.32 -0.24; Ga -2.11 -0.83 -0.40; In 0.56 -0.51 2.27; Zn -1.53 2.09 0.62; O -0.80 2.24 -1.27; O 2.07 1.34 -1.18; Ga 2.14 -0.47 -1.72; O 2.23 0.63 1.59; O -1.42 -2.53 -0.34; O 0.60 0.16 -2.94; Ga 0.70 1.92 -2.24; O 0.09 2.74 1.44; Zn 0.57 -2.96 -0.72; O -2.50 0.07 -1.98; Ga 2.35 2.34 0.47; O -0.53 -2.22 2.58", "imaginary_wavenumber_cm⁻¹": 95, "over_the_lowest_site_eV": {"r²SCAN": 1.34, "HSE06": 1.42, "DD-PBE0": 1.45, "HISS": 1.57, "HSE06, relaxed": 1.44}, "prefactor_from_r²SCAN's_lowest_site_THz": {"100 °C": 14.0, "200 °C": 13.0, "300 °C": 12.0, "400 °C": 11.0}, "share_of_the_network's_resistance_in_r²SCAN": {"100 °C": "0%", "400 °C": "1%"}, "sets_the_barrier_in": ["HISS"]}, {"step": "the proton turns on its O", "top": "a saddle", "sites": ["Ga2Zn"], "H_moves_Å": 1.85, "film's_change": {"furthest_move": "O by 0.46 Å"}, "hydrogen": [{"nearest_O_Å": 0.97, "next_O_Å": 2.04, "between_those_O_Å": 2.85, "nearest_O's_metals": "Ga at 1.86 Å (4 O), Ga at 1.92 Å (5 O)", "Bader_charge_e": 0.6}], "atoms_within_3.5_Å_of_the_moving_H_xyz": "H 0.00 0.00 0.00; O -0.68 0.51 0.47; O 0.22 -1.67 -1.14; Zn 1.47 -1.49 0.34; O 2.17 0.35 0.24; Ga -1.41 1.47 -1.03; O 0.38 1.59 -1.74; Ga -1.11 -0.14 2.15; Zn 0.25 -0.24 -2.76; Ga 2.03 2.11 -0.95; O -1.92 0.34 -2.47; O 0.43 -0.18 3.13; Zn 2.15 1.56 1.89; O -3.27 0.73 -0.20; Ga -1.08 -3.01 -1.17; O -2.05 -1.76 2.18", "imaginary_wavenumber_cm⁻¹": 560, "over_the_lowest_site_eV": {"r²SCAN": 1.47, "HSE06": 1.46, "DD-PBE0": 1.48, "HISS": 1.53, "HSE06, relaxed": 1.48}, "prefactor_from_r²SCAN's_lowest_site_THz": {"100 °C": 10.0, "200 °C": 10.0, "300 °C": 10.0, "400 °C": 10.0}, "share_of_the_network's_resistance_in_r²SCAN": {"100 °C": "0%", "400 °C": "0%"}, "sets_the_barrier_in": ["HSE06", "HSE06, relaxed"]}, {"step": "the proton moves to another O", "top": "a saddle", "sites": ["InGaZn", "Ga3Zn"], "H_moves_Å": 0.85, "film's_change": {"furthest_move": "In by 0.85 Å", "move_over_0.5_Å": "1 In", "bonds_broken": "2 In–O and 1 Ga–O", "bonds_made": "1 In–O"}, "hydrogen": [{"nearest_O_Å": 1.179, "next_O_Å": 1.28, "between_those_O_Å": 2.44, "nearest_O's_metals": "Ga at 1.91 Å (5 O), Zn at 2.01 Å (4 O), In at 2.33 Å (4 O)", "Bader_charge_e": 0.62}], "atoms_within_3.5_Å_of_the_moving_H_xyz": "H 0.00 0.00 0.00; O 1.12 0.36 0.09; O -1.20 -0.39 0.21; Zn 1.66 -1.55 -0.23; Ga -2.07 1.25 0.27; In 0.63 1.32 2.15; O 0.73 -2.23 1.34; Ga 2.17 1.43 -1.11; O -1.15 2.09 1.60; Ga -2.21 -1.83 -0.61; O 0.93 -2.14 -1.95; Ga -1.00 -1.85 2.21; O -0.12 -0.31 3.09; O -2.07 -0.78 -2.30; O 0.73 2.13 -2.33; O -2.36 2.10 -1.36", "imaginary_wavenumber_cm⁻¹": 710, "over_the_lowest_site_eV": {"r²SCAN": 1.4, "HSE06": 1.45, "DD-PBE0": 1.49, "HISS": 1.61, "HSE06, relaxed": 1.45}, "prefactor_from_r²SCAN's_lowest_site_THz": {"100 °C": 490.0, "200 °C": 210.0, "300 °C": 120.0, "400 °C": 83.0}, "share_of_the_network's_resistance_in_r²SCAN": {"100 °C": "0%", "400 °C": "0%"}, "sets_the_barrier_in": ["DD-PBE0"]}], "long-range_barrier_eV": {"r²SCAN": 1.49, "HSE06": 1.47, "DD-PBE0": 1.49, "HISS": 1.57, "HSE06, relaxed": 1.48}, "its_range_across_methods": {"eV": 0.11, "percent_of_their_mean": 7}, "that_barrier_plus_the_lowest_site's_formation_energy_eV": {"r²SCAN": 0.41, "HSE06": 0.63, "DD-PBE0": 1.12, "HISS": 1.08, "HSE06, relaxed": 0.67}, "level_(+1/−1)_between_the_lowest_forms,_with_H⁻_alone_at_−1,_from_the_conduction_edge_eV": {"r²SCAN": 0.85, "HSE06": 0.62, "DD-PBE0": 0.13, "HISS": 0.19, "HSE06, relaxed": 0.58}, "that_level_with_the_lower_of_H⁻_and_a_hydroxyl_beside_two_trapped_electrons_eV": {"r²SCAN": 0.65, "HSE06": 0.4, "DD-PBE0": -0.07, "HISS": 0.06, "HSE06, relaxed": 0.37}, "methods_agree_on_that_one's_sign": false, "diffusivity": {"100 °C": {"log10_of_D_in_cm²/s": {"r²SCAN": -20.5, "HSE06": -20.4, "DD-PBE0": -20.6, "HISS": -21.4, "HSE06, relaxed": -20.6}, "range_in_decades": 0.9, "log10_of_D_at_the_edge": {"r²SCAN": -20.5, "HSE06": -20.4, "DD-PBE0": -21.9, "HISS": -21.4, "HSE06, relaxed": -20.6}, "proton's_over_deuteron's_in_r²SCAN": 2.5}, "200 °C": {"log10_of_D_in_cm²/s": {"r²SCAN": -16.6, "HSE06": -16.5, "DD-PBE0": -16.6, "HISS": -17.2, "HSE06, relaxed": -16.6}, "range_in_decades": 0.7, "log10_of_D_at_the_edge": {"r²SCAN": -16.6, "HSE06": -16.5, "DD-PBE0": -17.6, "HISS": -17.2, "HSE06, relaxed": -16.6}, "proton's_over_deuteron's_in_r²SCAN": 2.0}, "300 °C": {"log10_of_D_in_cm²/s": {"r²SCAN": -14.0, "HSE06": -14.0, "DD-PBE0": -14.0, "HSE06, relaxed": -14.0}, "range_in_decades": 0.5, "log10_of_D_at_the_edge": {"r²SCAN": -14.0, "HSE06": -14.0, "HSE06, relaxed": -14.0}, "proton's_over_deuteron's_in_r²SCAN": 1.7}, "400 °C": {"log10_of_D_in_cm²/s": {"r²SCAN": -12.2, "HSE06": -12.1, "DD-PBE0": -12.2, "HISS": -12.5, "HSE06, relaxed": -12.2}, "range_in_decades": 0.4, "log10_of_D_at_the_edge": {"r²SCAN": -12.2, "HSE06": -12.1, "DD-PBE0": -12.8, "HISS": -12.6, "HSE06, relaxed": -12.2}, "proton's_over_deuteron's_in_r²SCAN": 1.6}}, "Arrhenius_fit_of_D": {"activation_energy_eV": {"r²SCAN": 1.38, "HSE06": 1.38, "DD-PBE0": 1.4, "HISS": 1.47, "HSE06, relaxed": 1.39}, "log10_of_D0_in_cm²/s": {"r²SCAN": -1.8, "HSE06": -1.8, "DD-PBE0": -1.7, "HISS": -1.6, "HSE06, relaxed": -1.8}}, "notes": ["The defect was undone at 55 minima of charge +1, and the film gained under 0.05 eV at each, in r²SCAN."], "run_times": ["rough r²SCAN relaxations of a search, in our DFT code, 51 runs (168 atoms): 7 to 19 s each on one H200.", "rough r²SCAN searches for saddles, from guesses or nudged elastic bands, with their descents, in our DFT code, 132 runs (169 atoms): 28 to 134 s each on one H200.", "rough r²SCAN searches for saddles, from guesses or nudged elastic bands, with their descents, in our DFT code, 16 runs (169 atoms): 74 to 1,752 s each on 8 vCPUs (AMD EPYC, Intel Xeon).", "rough r²SCAN nudged elastic bands with twice the images, and their saddles and descents, in our DFT code (169 atoms): 675 s on 8 vCPUs (AMD EPYC).", "rough r²SCAN relaxations of a search, in our DFT code, 9 runs (168 atoms): 28 to 80 s each on 8 vCPUs (AMD EPYC, Intel Xeon).", "rough r²SCAN relaxations of a search, in our DFT code (168 atoms): 15 s on one H100.", "r²SCAN relaxation and single point, in our DFT code, 4 runs (169 atoms): 12 to 17 s each on one H200.", "single points in HSE06, DD-PBE0, HISS, with the search for lower states, in our DFT code, 16 runs (169 atoms): 37 to 50 s each on one H200.", "HSE06 relaxation and single point, in our DFT code, 4 runs (169 atoms): 21 to 23 s each on one H200.", "the whole cell's rough r²SCAN force constants, by finite differences, in our DFT code, 16 runs (169 atoms): 116 to 174 s each on one H200.", "r²SCAN saddle search and single point, in our DFT code, 12 runs (169 atoms): 13 to 22 s each on one H200.", "HSE06 saddle search and single point, in our DFT code, 12 runs (169 atoms): 25 to 52 s each on one H200.", "the molecule H₂ in each method, in our DFT code (2 atoms): 68 s on one H200.", "r²SCAN saddle search and single point, in our DFT code, 3 runs (169 atoms): 190 to 312 s each on 8 vCPUs (AMD EPYC, Intel Xeon).", "single points in HSE06, DD-PBE0, HISS, with the search for lower states, in our DFT code, 5 runs (168 to 169 atoms): 41 to 62 s each on one H100.", "HSE06 saddle search and single point, in our DFT code, 3 runs (169 atoms): 32 to 34 s each on one H100.", "the whole cell's rough r²SCAN force constants, by finite differences, in our DFT code, 4 runs (169 atoms): 139 to 164 s each on one H100.", "r²SCAN relaxation and single point, in our DFT code, 2 runs (168 to 169 atoms): 15 to 19 s each on one H100.", "HSE06 relaxation and single point, in our DFT code (169 atoms): 32 s on one H100."]}